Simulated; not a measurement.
{"material": "amorphous SiO₂/largely crystalline HfO₂ with an oxide layer of 75% Lu and 25% Pm", "family": "dipole layers between amorphous silica and largely crystalline hafnia", "design": {"dopant": "Pm", "codopant": "Lu", "share": 75}, "added_cations_1e14_per_cm2": {"Lu": 5.44, "Pm": 1.81}, "method": "Learned potentials made this structure. NEP89 quenched the two films, and PET-MAD relaxed them, and then, with every mass set to 25 u, melted the middle of the stack at 5000 K, held it at 3200 K for 4.5 ps, cooled it to 1400 K in 9 ps and then to 100 K, and relaxed it. r²SCAN in our DFT code at 500 eV (PAW, Γ point, dipole correction) then relaxed it for up to 12 steps, towards 0.12 eV/Å. Atoms tagged 0 stayed where the potentials put them, and those tagged 2 moved as one body. The undoped stacks' and crystalline oxides' values were calculated beforehand in our DFT code, with the same PAW files. A threshold shift is the vacuum step of a blank, which is the same stack with a layer of HfO₂, less this stack's. The learned potential is poor for open 4f shells, so it melted La in place of Pm, and only the DFT relaxation tells the two apart. There Pm is trivalent, with its 4f electrons held in the core, so their levels are left out of the gap.", "check_against_measurements": "This method missed its check: for six elements, differences between mean shifts were 0.32 V off, where 0.25 was allowed and predicting no change gives 0.44. That supports a large change's direction, and not its size. The other quantities are unchecked. No measured shift was compared for Lu. No measured shift was compared for Pm.", "limits": "There is no silicon channel, gate metal or fixed charge, and the layer was put at the interface by hand. The potentials have no explicit long-range electrostatics. PET-MAD's energies favour large dipoles more than r²SCAN's do, so it probably exaggerates differences between layers. The slab's free faces can set its gap. The melt's height is fixed by an assumed volume for each oxide, which the added thickness mostly repeats.", "note": "This is one small glass. Its step scatters from glass to glass by 0.6 to 1.2 V, depending on the layer, so only the mean of many is a prediction. A state's shares are as our DFT code divides it among the atoms, and another division would give other shares.", "caution": "Some of these results are doubtful; see the notes after them.", "zero_of_the_shifts": "The blank only adds HfO₂ to HfO₂, which should shift nothing, yet its vacuum step lies 0.26 ± 0.05 V from that of the stack with no layer, for an unknown cause. So the zero of these shifts is unsure by about that much, and those from the blank were mostly more negative than the measured ones.", "threshold_shift_of_all_cells_V": {"mean": -0.288, "standard_error": 0.068, "cells": 128, "mean_from_the_stack_with_no_layer": -0.024}, "r2SCAN": {"vacuum_step_hafnia_less_silica_eV": -1.839, "slab_gap_eV": 3.781, "highest_filled_state_shares": {"O": 0.89, "Si": 0.02, "Hf": 0.0, "Pm": 0.02, "Lu": 0.07}, "lowest_empty_state_shares": {"O": 0.59, "Si": 0.03, "Hf": 0.14, "Pm": 0.19, "Lu": 0.07}, "threshold_shift_V": 0.378, "largest_force_left_eV_per_angstrom": 1.571, "dopants": {"Lu": {"effective_coordination_number": 4.74, "oxygen_bond_angstrom": 2.159, "share_of_its_oxygens_on_Si": 0.33, "share_of_its_oxygens_on_Hf": 0.67}, "Pm": {"effective_coordination_number": 3.52, "oxygen_bond_angstrom": 2.263, "share_of_its_oxygens_on_Si": 0.67, "share_of_its_oxygens_on_Hf": 0.33}}, "Si_O_Si_bridges": 39, "oxygens_on_one_Si": 18, "O_O_bonds": 0}, "structure_from_the_learned_potentials": {"cell_angstrom": [10.5, 10.5, 29.0], "elements": "O Si O O O O O O O O O O O Si Si Si O O Si Si O O O O Si Si O Si Si O Si O Si O O O O Si O Si Si O O O Si O O O O O Si O O O O O O O Si O Si O Si O O Si Si Si Si O O O Hf O O Hf Hf O O O O O O O O O O O O Hf O O O Hf O Hf O O O O O O Hf O Hf O O Hf Hf Hf O O Hf O O O Hf Hf O O O O Hf O Hf Hf O Hf O Hf O Hf O O Hf Hf O O O Hf O O O Hf Pm O O O O Lu Lu O Pm O O Lu Lu O O Lu Lu O O O", "tags": "01100111000100001100110111110001100100111000001010010110000111100011001111121122222111212221111211212221112211212222112211212122112221122211121211111111111111111111", "positions_angstrom": [[9.02, 7.674, 5.995], [9.942, 7.669, 11.15], [2.916, 6.871, 10.916], [6.569, 7.898, 8.605], [5.704, 0.952, 7.647], [2.687, 4.915, 15.316], [6.752, 9.35, 12.331], [2.559, 1.966, 9.142], [7.184, 9.766, 6.058], [5.627, 4.313, 5.429], [6.888, 3.154, 7.314], [0.901, 2.536, 11.058], [9.786, 10.264, 5.955], [10.114, 6.482, 6.334], [3.222, 9.884, 6.276], [6.782, 3.162, 5.686], [0.565, 7.098, 10.13], [1.194, 2.568, 16.029], [4.653, 4.762, 6.695], [9.652, 3.538, 5.97], [5.519, 5.952, 10.221], [10.489, 9.044, 11.797], [3.261, 10.345, 7.828], [5.738, 2.71, 9.678], [5.846, 5.418, 11.736], [1.967, 6.315, 9.752], [1.92, 10.109, 10.238], [8.902, 3.732, 14.377], [9.175, 4.836, 8.592], [6.327, 1.685, 5.195], [5.993, 0.391, 6.123], [7.146, 10.21, 9.925], [1.239, 8.411, 15.141], [0.166, 2.249, 5.828], [3.303, 5.57, 6.271], [8.958, 3.882, 12.749], [5.41, 5.811, 7.661], [2.508, 6.942, 6.688], [0.848, 10.013, 15.031], [5.099, 2.616, 11.17], [7.704, 8.839, 9.287], [2.224, 7.022, 8.28], [3.272, 8.268, 6.195], [9.987, 6.098, 7.926], [8.67, 9.215, 6.486], [1.891, 0.118, 5.654], [8.562, 7.981, 10.352], [4.352, 3.371, 7.532], [5.506, 1.122, 11.657], [10.084, 5.055, 5.523], [0.534, 0.724, 6.358], [9.468, 4.521, 10.2], [1.067, 7.062, 5.976], [0.162, 7.706, 16.126], [7.435, 5.733, 11.808], [8.748, 9.251, 8.107], [8.274, 3.358, 5.114], [9.363, 3.619, 7.553], [5.638, 2.512, 8.12], [3.53, 3.003, 11.235], [6.881, 0.2, 11.516], [5.787, 3.81, 11.995], [8.909, 5.077, 11.676], [4.597, 10.316, 5.555], [0.81, 0.624, 7.987], [6.348, 6.304, 8.861], [2.198, 3.088, 10.286], [2.445, 3.652, 16.273], [2.168, 0.381, 8.877], [7.698, 5.417, 8.856], [5.016, 6.145, 12.908], [1.983, 4.651, 9.715], [7.401, 7.655, 18.343], [7.61, 4.411, 15.182], [7.545, 0.907, 19.708], [2.159, 0.82, 23.453], [2.18, 10.4, 19.78], [0.446, 8.99, 20.196], [3.908, 7.218, 23.885], [3.908, 10.025, 23.826], [7.407, 10.027, 23.833], [7.41, 1.969, 23.884], [3.909, 4.776, 23.831], [0.535, 3.655, 20.16], [7.376, 3.692, 20.181], [3.93, 6.222, 20.144], [9.149, 4.823, 21.877], [2.287, 6.542, 18.241], [9.158, 7.544, 22.07], [9.158, 0.822, 23.456], [5.657, 10.071, 21.872], [2.75, 8.198, 15.722], [5.728, 3.869, 18.079], [5.719, 10.326, 19.719], [5.514, 6.438, 18.177], [2.159, 6.07, 23.458], [9.271, 3.672, 18.242], [3.774, 2.718, 16.418], [9.148, 10.071, 21.872], [2.082, 3.947, 17.931], [7.406, 4.778, 23.839], [5.658, 4.822, 21.876], [5.66, 0.821, 23.457], [3.808, 8.458, 13.224], [5.69, 5.082, 19.774], [1.411, 7.584, 13.736], [3.908, 1.966, 23.883], [0.409, 3.407, 22.358], [10.385, 1.166, 15.639], [2.155, 5.168, 19.748], [2.156, 4.818, 21.875], [7.432, 6.216, 19.827], [3.91, 8.656, 22.355], [2.159, 2.292, 22.066], [5.659, 7.543, 22.072], [2.156, 10.067, 21.87], [3.892, 7.664, 18.693], [9.195, 5.073, 19.736], [0.406, 10.026, 23.823], [0.41, 7.218, 23.883], [3.994, 0.95, 20.001], [0.285, 0.981, 19.825], [0.409, 8.655, 22.354], [5.698, 9.777, 15.186], [7.409, 3.412, 22.36], [9.161, 10.181, 19.772], [7.41, 7.22, 23.886], [3.909, 3.407, 22.357], [9.23, 6.355, 18.092], [0.482, 2.477, 18.483], [0.41, 1.967, 23.882], [9.157, 6.072, 23.461], [5.661, 2.294, 22.072], [9.004, 8.966, 18.213], [4.035, 2.427, 18.5], [5.66, 6.071, 23.461], [9.159, 2.295, 22.07], [0.408, 4.776, 23.829], [3.936, 8.94, 20.266], [3.317, 6.666, 14.233], [3.899, 3.699, 20.1], [2.159, 7.541, 22.068], [2.4, 9.157, 18.233], [7.408, 8.661, 22.358], [10.07, 0.796, 10.774], [5.544, 8.987, 18.168], [9.047, 2.115, 14.634], [4.881, 6.828, 15.359], [2.25, 1.374, 18.279], [2.231, 8.597, 11.805], [0.477, 7.738, 18.394], [5.57, 1.195, 18.036], [4.11, 10.259, 16.28], [7.37, 6.998, 16.388], [0.414, 6.176, 19.99], [5.976, 5.37, 16.268], [5.822, 8.287, 13.775], [9.761, 6.391, 12.152], [9.629, 1.192, 17.437], [9.265, 6.124, 15.987], [7.443, 2.494, 18.357], [7.34, 8.911, 20.197], [10.132, 4.544, 15.013], [8.193, 1.078, 11.823]]}, "structure_after_r2SCAN": {"cell_angstrom": [10.5, 10.5, 29.0], "elements": "O Si O O O O O O O O O O O Si Si Si O O Si Si O O O O Si Si O Si Si O Si O Si O O O O Si O Si Si O O O Si O O O O O Si O O O O O O O Si O Si O Si O O Si Si Si Si O O O Hf O O Hf Hf O O O O O O O O O O O O Hf O O O Hf O Hf O O O O O O Hf O Hf O O Hf Hf Hf O O Hf O O O Hf Hf O O O O Hf O Hf Hf O Hf O Hf O Hf O O Hf Hf O O O Hf O O O Hf Pm O O O O Lu Lu O Pm O O Lu Lu O O Lu Lu O O O", "tags": "01100111000100001100110111110001100100111000001010010110000111100011001111121122222111212221111211212221112211212222112211212122112221122211121211111111111111111111", "positions_angstrom": [[9.02, 7.674, 5.995], [10.08, 7.758, 11.148], [3.01, 6.929, 10.861], [6.569, 7.898, 8.605], [5.704, 0.952, 7.647], [3.351, 5.517, 15.377], [7.506, 9.836, 12.494], [2.52, 1.96, 9.233], [7.184, 9.766, 6.058], [5.627, 4.313, 5.429], [6.888, 3.154, 7.314], [1.097, 2.601, 11.325], [9.786, 10.264, 5.955], [10.114, 6.482, 6.334], [3.222, 9.884, 6.276], [6.782, 3.162, 5.686], [0.601, 7.056, 10.116], [1.985, 3.161, 16.155], [4.653, 4.762, 6.695], [9.652, 3.538, 5.97], [5.576, 5.894, 10.231], [10.733, 9.069, 11.83], [3.261, 10.345, 7.828], [5.773, 2.678, 9.666], [5.986, 5.321, 11.694], [2.016, 6.321, 9.759], [1.97, 10.111, 10.231], [9.538, 4.263, 14.466], [9.175, 4.836, 8.592], [6.327, 1.685, 5.195], [5.993, 0.391, 6.123], [6.964, 10.071, 9.939], [2.078, 9.177, 15.028], [0.166, 2.249, 5.828], [3.303, 5.57, 6.271], [9.278, 4.094, 12.868], [5.41, 5.811, 7.661], [2.508, 6.942, 6.688], [1.385, 10.69, 14.812], [5.245, 2.595, 11.182], [7.725, 8.823, 9.29], [2.224, 7.022, 8.28], [3.272, 8.268, 6.195], [9.987, 6.098, 7.926], [8.67, 9.215, 6.486], [1.891, 0.118, 5.654], [8.68, 8.088, 10.377], [4.352, 3.371, 7.532], [5.659, 1.11, 11.701], [10.084, 5.055, 5.523], [0.534, 0.724, 6.358], [9.535, 4.612, 10.213], [1.067, 7.062, 5.976], [1.165, 8.419, 16.135], [7.533, 5.752, 11.847], [8.748, 9.251, 8.107], [8.274, 3.358, 5.114], [9.363, 3.619, 7.553], [5.638, 2.512, 8.12], [3.684, 2.995, 11.28], [7.13, 0.399, 11.355], [6.066, 3.716, 11.968], [9.047, 5.186, 11.697], [4.597, 10.316, 5.555], [0.81, 0.624, 7.987], [6.348, 6.304, 8.861], [2.308, 3.111, 10.392], [3.274, 4.238, 16.301], [2.168, 0.381, 8.877], [7.698, 5.417, 8.856], [4.92, 5.825, 12.788], [2.084, 4.656, 9.789], [8.407, 8.403, 18.258], [8.363, 5.018, 15.327], [8.561, 1.656, 19.616], [3.208, 1.582, 23.379], [3.211, 11.108, 19.745], [1.497, 9.721, 20.091], [4.957, 7.98, 23.811], [4.957, 10.787, 23.752], [8.456, 10.789, 23.759], [8.459, 2.731, 23.81], [4.958, 5.538, 23.757], [1.564, 4.411, 20.123], [8.377, 4.446, 20.076], [4.963, 6.994, 20.101], [10.198, 5.584, 21.803], [3.354, 7.265, 18.159], [10.206, 8.306, 21.996], [10.207, 1.584, 23.382], [6.706, 10.832, 21.798], [3.617, 9.393, 15.432], [6.648, 4.594, 18.007], [6.76, 11.072, 19.644], [6.499, 7.159, 18.093], [3.208, 6.832, 23.384], [10.289, 4.294, 18.202], [4.597, 3.294, 16.362], [10.197, 10.833, 21.798], [3.068, 4.606, 17.945], [8.456, 5.54, 23.765], [6.707, 5.584, 21.802], [6.709, 1.583, 23.383], [4.459, 8.655, 12.862], [6.706, 5.828, 19.709], [2.08, 8.092, 13.783], [4.957, 2.728, 23.809], [1.458, 4.169, 22.284], [11.123, 1.78, 15.765], [3.184, 5.921, 19.691], [3.205, 5.58, 21.801], [8.452, 6.965, 19.728], [4.96, 9.418, 22.281], [3.208, 3.054, 21.992], [6.708, 8.305, 21.998], [3.205, 10.829, 21.796], [4.939, 8.428, 18.65], [10.194, 5.781, 19.619], [1.455, 10.788, 23.749], [1.458, 7.98, 23.809], [5.019, 1.715, 19.981], [1.353, 1.718, 19.92], [1.458, 9.417, 22.28], [6.172, 10.934, 15.14], [8.458, 4.174, 22.286], [10.197, 10.937, 19.652], [8.459, 7.982, 23.812], [4.958, 4.169, 22.283], [10.213, 6.972, 17.911], [1.478, 3.151, 18.535], [1.459, 2.729, 23.808], [10.206, 6.834, 23.387], [6.71, 3.056, 21.998], [10.041, 9.616, 18.152], [5.039, 3.164, 18.502], [6.709, 6.833, 23.387], [10.208, 3.057, 21.995], [1.456, 5.538, 23.755], [4.957, 9.709, 20.201], [4.016, 6.99, 14.016], [4.923, 4.466, 20.064], [3.208, 8.303, 21.994], [3.466, 9.899, 18.134], [8.457, 9.423, 22.284], [10.392, 0.806, 11.111], [6.652, 9.672, 18.169], [9.653, 2.7, 14.986], [5.658, 7.384, 15.018], [3.259, 2.055, 18.268], [2.626, 8.718, 11.713], [1.483, 8.414, 18.315], [6.53, 1.918, 17.991], [4.544, 11.33, 16.299], [8.292, 7.769, 16.261], [1.41, 6.898, 19.876], [6.845, 6.156, 16.21], [6.177, 9.335, 14.0], [9.838, 6.537, 12.203], [10.614, 1.695, 17.646], [10.195, 6.878, 15.772], [8.396, 3.215, 18.231], [8.416, 9.673, 20.131], [10.838, 5.117, 14.84], [8.295, 1.482, 11.159]]}, "notes_on_the_results": {"known_limit": "Where our DFT code holds a lanthanide's 4f shell in the core, it uses pslibrary's PAW files with an added f projector. That projector was set by agreement with VASP, so a repeat in VASP isn't wholly independent. "}, "run_times": ["melt and quench of 2 cells with the learned potential PET-MAD, 64 runs (164 atoms): 2,552 to 5,030 s each on 4 vCPUs (AMD EPYC, Intel Xeon).", "r²SCAN relaxation in our DFT code, 128 runs (164 atoms): 147 to 1,136 s each on 16 vCPUs (AMD EPYC, Intel Xeon).", "HSE06 single point in our DFT code, 4 runs (164 atoms): 464 to 1,301 s each on 16 vCPUs (AMD EPYC, Intel Xeon)."]}